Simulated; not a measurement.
{"material": "amorphous Zn₅₆Ge₂₂Ga₁₄Zr₈ oxide", "family": "amorphous oxide semiconductors", "design": {"base": "Zn", "second": "Zr", "second_percent": 8, "third": "Ge", "third_percent": 22, "fourth": "Ga", "fourth_percent": 14}, "nominal_atomic_percent": {"Ga": 5.91, "Ge": 9.28, "O": 57.81, "Zn": 23.63, "Zr": 3.38}, "method": "One cell of this glass, which learned potentials quenched from the melt and DFT then relaxed. One cell's values scatter about the glass's. Springs kept the hot anions from pairing. So fast a quench leaves more disorder than a real glass has, and the composition may really crystallise or unmix. VASP then calculated the cells in r²SCAN+rVV10 at one k-point, without spin. A cell counts as relaxed if no force is over 0.15 eV/Å. A learned potential proposes how the ions follow a strain or a field, and directions in which it slides are pinned. That can leave one cell's modulus a fifth too high. The moduli are Voigt's averages, an upper bound. Neighbours are counted within 1.32 times the cation's usual distance to its three nearest anions, and their means are over the cations. The mean bond length averages each kind of bond's median. The formation energy is from the elements' crystals and molecules, whose runs had their own cutoff and k-meshes, with no correction. The electrons' responses are plain r²SCAN's. The spectrum is of independent electrons on a finer mesh, with the empty bands raised by HSE06's shift. Tauc's line is fitted where α is 30,000 to 200,000 per cm, and no gap is given where it ends well below the cells' lowest transitions. The index is at 633 nm, from ε∞ in a finite field, with that spectrum's dispersion.", "check_against_measurements": {"summary": "Against measurements on dense films and bulk glasses of oxides and oxynitrides, this method's mean error, and its root-mean-square error in a change, were: density 1% low and 5% (45 cases); Young's modulus 18% low and 21% (29 cases); index 1% high and 3% (34 cases); dielectric constant κ 3% low and 37% (76 cases); Tauc gap 13% low and 23% (31 cases, and 1 with no value). Over amorphous materials of all sorts, they were 1% high and 2% for 50 bond lengths, and 1% high and 13% for 53 coordination numbers. No formation energy or thermal conductivity was compared.", "properties": {"density": {"bar": "met", "least_change_taken_as_resolved": "12%"}, "Young's modulus": {"bar": "missed, with an error in a change of 21% (23% among films), against a bar of 11% and 64% for predicting no change", "least_change_taken_as_resolved": "26%"}, "refractive index": {"bar": "missed, with an error in a change of 4.1% among films, against a bar of 3.5% and 19% for predicting no change", "least_change_taken_as_resolved": "7%"}, "dielectric constant κ": {"bar": "missed, with an error in a change of 37% (45% among films), against a bar of 15% and 90% for predicting no change", "least_change_taken_as_resolved": "57%"}, "mean bond length": {"bar": "missed, with an error in a change of 2.7% among films, against a bar of 2% and 22% for predicting no change", "least_change_taken_as_resolved": "4%"}, "mean coordination number": {"bar": "missed, with an error in a change of 13% (15% among films), against a bar of 10% and 69% for predicting no change", "least_change_taken_as_resolved": "17%"}}}, "atoms_in_the_cell": {"Ga": 6, "Ge": 9, "O": 59, "Zn": 24, "Zr": 4}, "density_g_per_cm3": 5.119, "youngs_modulus_gpa": 78.294, "mean_coordination": 4.512, "mean_bond_length_angstrom": 1.941, "formation_energy_ev_per_atom": -1.914, "static_dielectric_constant": 11.937, "refractive_index": 1.927, "bulk_modulus_gpa": 82.099, "shear_modulus_gpa": 29.191, "electronic_dielectric_constant": 3.592, "hse06_gap_between_levels_at_gamma_ev": 3.528, "failures": [], "structure_from_the_learned_potential": {"cubic_cell_side_angstrom": 10.921, "positions_angstrom": {"Ga": [[5.106, 10.731, 3.824], [5.347, 0.767, 0.579], [10.658, 3.641, 2.448], [0.71, 9.282, 7.285], [3.637, 8.624, 0.398], [1.284, 5.937, 7.42]], "Ge": [[9.125, 5.809, 7.197], [2.458, 4.695, 10.31], [3.895, 5.302, 5.66], [10.52, 1.165, 0.124], [6.177, 4.782, 7.951], [8.453, 8.797, 7.073], [1.889, 7.53, 4.963], [8.847, 6.737, 10.323], [0.754, 1.455, 4.017]], "O": [[10.043, 9.675, 6.447], [8.715, 1.746, 6.394], [10.335, 8.034, 3.362], [10.66, 2.883, 4.19], [1.966, 7.963, 0.587], [4.975, 7.75, 1.383], [1.069, 3.627, 10.134], [1.475, 1.292, 5.616], [8.295, 1.407, 3.635], [10.59, 5.046, 7.911], [3.899, 3.349, 5.13], [6.006, 0.138, 2.33], [3.7, 10.449, 0.6], [4.566, 5.697, 4.051], [2.836, 1.731, 8.051], [3.194, 7.002, 6.02], [7.888, 4.647, 7.709], [5.36, 8.921, 4.278], [0.028, 0.03, 3.404], [1.304, 0.9, 10.919], [7.635, 9.515, 5.607], [7.751, 6.628, 3.563], [9.936, 2.443, 1.206], [10.215, 7.572, 0.125], [3.967, 3.843, 10.087], [4.912, 0.819, 9.632], [8.865, 4.98, 10.651], [2.161, 5.998, 9.194], [0.251, 5.397, 2.569], [5.771, 5.814, 9.317], [0.574, 6.485, 5.429], [2.46, 4.669, 6.66], [3.397, 0.408, 3.803], [5.242, 5.764, 6.794], [0.73, 7.641, 8.016], [7.398, 7.527, 10.915], [9.343, 4.934, 5.56], [1.691, 2.245, 2.714], [8.871, 4.262, 2.932], [5.672, 3.15, 7.62], [6.141, 4.814, 1.568], [6.746, 3.688, 4.736], [3.952, 10.143, 6.981], [8.547, 10.009, 8.415], [6.718, 10.365, 0.114], [8.101, 9.418, 2.453], [1.537, 9.191, 5.535], [5.828, 0.634, 5.362], [4.083, 8.643, 9.451], [6.531, 8.56, 7.761], [2.831, 5.146, 1.053], [2.46, 7.606, 3.334], [10.16, 1.806, 9.36], [9.608, 10.71, 0.657], [7.087, 2.036, 0.774], [1.439, 10.349, 8.532], [8.865, 7.068, 8.588], [4.205, 2.081, 1.56], [8.8, 7.262, 6.179]], "Zn": [[4.447, 2.49, 8.896], [5.025, 7.353, 8.321], [1.015, 7.611, 9.919], [5.643, 9.553, 6.26], [10.55, 9.514, 4.56], [6.622, 8.853, 1.322], [5.601, 2.516, 5.749], [7.81, 0.448, 5.247], [7.843, 3.81, 1.188], [6.432, 5.18, 3.531], [3.596, 2.425, 3.432], [2.8, 10.747, 5.557], [1.677, 6.517, 1.88], [10.167, 4.012, 9.57], [6.935, 9.56, 9.409], [4.415, 7.491, 3.313], [9.819, 8.817, 1.613], [2.56, 0.856, 1.487], [5.948, 6.239, 0.311], [1.354, 1.902, 9.183], [9.234, 0.816, 7.946], [7.364, 8.42, 3.998], [2.449, 2.751, 6.432], [4.503, 3.912, 1.096]], "Zr": [[8.631, 3.125, 4.867], [3.435, 10.541, 8.841], [9.718, 6.174, 3.928], [8.001, 0.6, 1.837]]}}, "structure_relaxed_by_dft": {"cubic_cell_side_angstrom": 10.861, "positions_angstrom": {"Ga": [[5.055, 10.683, 3.792], [5.361, 0.788, 0.559], [10.667, 3.575, 2.443], [0.682, 9.302, 7.254], [3.614, 8.577, 0.397], [1.291, 5.94, 7.377]], "Ge": [[9.107, 5.771, 7.126], [2.44, 4.678, 10.252], [3.876, 5.273, 5.618], [10.479, 1.129, 0.126], [6.172, 4.748, 7.902], [8.382, 8.71, 7.075], [1.881, 7.523, 4.945], [8.794, 6.706, 10.253], [0.738, 1.426, 3.999]], "O": [[9.946, 9.657, 6.411], [8.625, 1.734, 6.402], [10.317, 7.975, 3.333], [10.599, 2.855, 4.222], [1.924, 7.973, 0.604], [4.961, 7.707, 1.373], [1.058, 3.6, 10.062], [1.452, 1.264, 5.602], [8.252, 1.388, 3.637], [10.56, 5.016, 7.868], [3.857, 3.334, 5.089], [5.989, 0.16, 2.324], [3.698, 10.407, 0.556], [4.521, 5.652, 3.994], [2.831, 1.714, 7.981], [3.202, 6.991, 5.999], [7.885, 4.6, 7.669], [5.312, 8.874, 4.252], [0.022, 0.013, 3.336], [1.327, 0.901, 0.017], [7.553, 9.455, 5.613], [7.712, 6.599, 3.488], [9.856, 2.373, 1.231], [10.17, 7.505, 0.129], [3.95, 3.825, 10.026], [4.918, 0.81, 9.552], [8.8, 4.949, 10.582], [2.178, 6.003, 9.148], [0.273, 5.351, 2.553], [5.746, 5.778, 9.26], [0.589, 6.446, 5.415], [2.475, 4.654, 6.661], [3.324, 0.412, 3.72], [5.246, 5.73, 6.728], [0.737, 7.649, 7.967], [7.349, 7.539, 10.811], [9.323, 4.895, 5.51], [1.627, 2.29, 2.683], [8.848, 4.223, 2.913], [5.671, 3.114, 7.574], [6.125, 4.8, 1.546], [6.704, 3.685, 4.713], [3.9, 10.045, 6.965], [8.515, 9.899, 8.436], [6.717, 10.311, 0.132], [8.085, 9.385, 2.481], [1.511, 9.18, 5.508], [5.746, 0.626, 5.346], [4.048, 8.573, 9.392], [6.493, 8.456, 7.735], [2.825, 5.144, 1.051], [2.444, 7.615, 3.312], [10.094, 1.793, 9.317], [9.568, 10.6, 0.633], [7.049, 2.03, 0.752], [1.395, 10.373, 8.521], [8.832, 7.039, 8.51], [4.187, 2.084, 1.56], [8.75, 7.216, 6.108]], "Zn": [[4.42, 2.48, 8.831], [4.924, 7.278, 8.234], [0.999, 7.588, 9.865], [5.586, 9.47, 6.253], [10.453, 9.461, 4.529], [6.593, 8.825, 1.369], [5.562, 2.501, 5.712], [7.747, 0.426, 5.233], [7.824, 3.796, 1.185], [6.397, 5.154, 3.498], [3.564, 2.466, 3.391], [2.808, 10.702, 5.528], [1.655, 6.508, 1.876], [10.088, 3.966, 9.497], [6.908, 9.391, 9.416], [4.39, 7.447, 3.285], [9.813, 8.784, 1.604], [2.565, 0.828, 1.514], [5.911, 6.223, 0.294], [1.331, 1.856, 9.098], [9.139, 0.767, 7.931], [7.329, 8.366, 4.009], [2.396, 2.755, 6.393], [4.493, 3.91, 1.084]], "Zr": [[8.582, 3.088, 4.865], [3.414, 10.489, 8.833], [9.67, 6.122, 3.877], [7.988, 0.599, 1.823]]}}, "run_times": ["melt and quench on the learned potential PET-MAD-S 1.6 (with VASP's single points, to correct its pressure), 6 runs (97 to 102 atoms): 2,259 to 3,826 s each on 16 vCPUs (AMD EPYC, Intel Xeon).", "r²SCAN+rVV10 relaxation in VASP, 6 runs (97 to 102 atoms): 925 to 2,146 s each on 16 vCPUs (AMD EPYC, Intel Xeon).", "r²SCAN response to a field in VASP, 4 runs (97 to 102 atoms): 1,915 to 3,125 s each on 16 vCPUs (AMD EPYC, Intel Xeon).", "r²SCAN+rVV10 force constants in VASP, 4 runs (97 to 102 atoms): 1,265 to 3,119 s each on 16 vCPUs (AMD EPYC).", "r²SCAN+rVV10 elastic constants in VASP, 6 runs (97 to 102 atoms): 2,205 to 5,213 s each on 16 vCPUs (AMD EPYC, Intel Xeon).", "HSE06 levels in VASP, 4 runs (97 to 102 atoms): 403 to 992 s each on 16 vCPUs (AMD EPYC, Intel Xeon).", "r²SCAN optical spectrum in VASP, 4 runs (97 to 102 atoms): 1,827 to 2,424 s each on 16 vCPUs (AMD EPYC)."]}